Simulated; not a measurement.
{"subject": "rutile GeO₂ with Hf on 2.08% of the Ge sites (7.5×10²⁰ cm⁻³)", "series": ["Dopants on 2.08% of the Ge sites of rutile GeO₂ (7.5×10²⁰ cm⁻³)", "Hf on Ge in rutile GeO₂"], "host": {"name": "rutile GeO₂", "space_group": "P4_2/mnm", "conventional_vectors_ang": {"a": [4.412, 0.0, 0.0], "b": [0.0, 4.412, 0.0], "c": [0.0, 0.0, 2.87]}, "about": "Its lattice was relaxed beforehand in our DFT code, with r²SCAN.", "conduction_edge_at": "Γ", "valence_edge_at": "Γ"}, "cell": {"about": "One neutral dopant in a periodic cell with the undoped lattice, so the dopants form an ordered array, all of them substitutional, with no pairs, clusters or compensating defects. It doesn't show whether so much can be dissolved, or how much of it would be active in a real sample. In particular, one neutral dopant can't form a negative DX centre by taking another's electron.", "formula": "Ge47O96Hf", "nearest_dopants_apart_ang": 12.3, "vectors_ang": [[8.823, 0.0, 8.61], [0.0, 8.823, 8.61], [0.0, -8.823, 8.61]]}, "structure": {"method": "r²SCAN in VASP 6.6.1 (our patched build), on a k-mesh of 3×3×3, through Γ, with our own optimiser. PBEsol first relaxed 6 starts with no symmetry in a cell of 72 atoms: the dopant on its site, with its neighbours moved out or in, with a bond broken in either of two ways, and shaken. r²SCAN then relaxed the lowest few there, each with the symmetry that it nearly had, and the best once more with no symmetry and a bond stretched. The lowest, and up to three others that might be lower at this concentration, were then relaxed in this cell. A form with less symmetry is taken only if it's lower by about 0.03 eV. In r²SCAN, a dopant whose valence differs from the replaced atom's began with a moment, and unless one is given lost it, or was lower without it. A hybrid's own relaxation, which wasn't run, might trap a carrier that this leaves free.", "site": "Ge site, beside 6 O", "point_group": "mmm", "keeps_the_site's_symmetry": true, "dopant's_move_ang": 0.0, "bonds_ang": ["O 2.019", "O 2.019", "O 2.019", "O 2.019", "O 2.019", "O 2.019"], "the_replaced_atom's_bonds_ang": ["O 1.878", "O 1.878", "O 1.878", "O 1.878", "O 1.908", "O 1.908"], "atoms_near_the_dopant_ang": ["Hf 0.000 0.000 0.000", "O 1.428 1.428 0.000", "O 0.897 -0.897 -1.570", "O 0.897 -0.897 1.570", "O -1.428 -1.428 0.000", "O -0.897 0.897 -1.570", "O -0.897 0.897 1.570", "Ge 0.000 0.000 2.935", "Ge 0.000 0.000 -2.935", "O 1.333 -3.036 0.000", "O 3.036 -1.333 0.000", "O -3.036 1.333 0.000", "O -1.333 3.036 0.000", "O 1.357 1.357 2.875", "O 1.357 1.357 -2.875", "O -1.357 -1.357 2.875", "O -1.357 -1.357 -2.875", "Ge 2.221 -2.221 -1.459", "Ge 2.221 -2.221 1.459", "Ge -2.221 2.221 -1.459", "Ge -2.221 2.221 1.459", "Ge 2.242 2.242 1.446", "Ge 2.242 2.242 -1.446", "Ge -2.242 -2.242 1.446", "Ge -2.242 -2.242 -1.446", "O 0.861 3.558 1.440", "O 3.558 0.861 1.440", "O 0.861 3.558 -1.440", "O 3.558 0.861 -1.440", "O -3.558 -0.861 1.440", "O -0.861 -3.558 1.440", "O -3.558 -0.861 -1.440", "O -0.861 -3.558 -1.440"]}, "lattice_strain": {"method": "r²SCAN in VASP 6.6.1 (our patched build): the doped cell's stress, less the undoped cell's and corrected for the plane waves' cutoff and the forces left on its atoms, over the host's stiffness. This is the strain that would free the cell, to first order, averaged over the dopant's orientations. It includes the free carriers' own effect. The bands below are at the undoped lattice, and the gap's further change is the undoped host's under this strain, in r²SCAN.", "known_error": "Against measured lattices, for 17 dopants in Si, Ge, diamond, GaAs, GaSb and two oxides, the median error in the strain over the dopants' density was 0.25 Å³, or 9%, with every sign right, which passed our check. In those oxides, Nb's in SrTiO₃ was 1% too large, and Sn's in In₂O₃ 37% too small. It has no layered host.", "mean_linear_strain_percent": 0.237, "by_axis_percent": {"across c": 0.216, "along c": 0.278}, "linear_strain_over_the_dopants'_density_ang3": 3.17, "gap's_further_change_eV": -0.1}, "bands": {"method": "Each method is a self-consistent run in VASP 6.6.1 (our patched build) on the structure above, with a Gaussian smearing of 0.08 eV and no spin–orbit coupling. Our own script unfolds its orbitals by projecting them on the host's Bloch states. A doped cell's band edge is where most of the weight of the host's edge state has gone, so the dopant's own states may lie in the gap beyond it. Where the dopant splits degenerate states, an edge or valley is the mean of those that fold onto one k-point of the cell. Changes are from the same cell with no dopant, and an edge's own shift is against the mean potential at the cores of the host's atoms beyond the dopant's neighbours. A share on an atom is that of the weight within all the atoms' spheres. Carriers count as free where over half of their orbital (or 35%, if that gives a whole number of them) lies on the host's few states nearest the edge, or nearly all on its nearest dozen, and the edge itself holds some. Two filled orbitals that share one such state evenly count as one. The plane waves reach 430 eV, with the PAW files Ge_d_GW, Hf_pv and O_GW. The array folds host states near the conduction edge onto each other, and the dopant's self-consistent potential mixes them. The scattering potential is the root-mean-square matrix element between those that first become nearly level, about 1.07 eV from the edge and 0.62 Å⁻¹ apart, times the cell's volume. Where a second band is nearly level at the same wavevector, the mean includes the element with it too, which may be zero by symmetry. In the Born approximation the rate of scattering between them goes as its square. It isn't a mobility, and says nothing of scattering between other states. It's left out where the dopant mixes them strongly with further levels. Levels are from the doped cell's valence edge, and their ranges are over the k-points that were run. The dopant's own are the states with over a quarter of their weight on it, within the energies that were looked at.", "known_error": "For 11 isovalent dopants in tetrahedral hosts and In₂O₃, HSE06's change of gap, with the lattice free, always had the measured sign, and a median error of 0.02 eV, or 18% (15 to 34% in the meta-GGAs). It missed our check on the differences between one host's dopants. In our tests on F in ZnO and Al in Si, a cutoff of 620 eV with finer grids moved the meta-GGAs' change of gap, Fermi level and mass by at most 1%. For Al in 54 atoms of Si, a finer k-mesh moved HSE06's by 3%, 1% and under 1%. The array's shape matters. For 147 dopants in two shapes of cell, scaled to one concentration, r²SCAN's change of gap differed by a median of 0.012 eV (28% of it), and for one in ten by over 0.04 eV, or more than its own size.", "r²SCAN, a meta-GGA": {"k_mesh": "3×3×3, through Γ", "spin": "It was run without spin.", "outcome": "It gives no free carriers.", "undoped_gap_eV": 2.453, "gap_change_eV": 0.109, "conduction_edge": {"shift_eV": 0.104, "weight_kept_percent": 97, "on_the_dopant_percent": 0.3}, "valence_edge": {"shift_eV": -0.005, "weight_kept_percent": 99, "on_the_dopant_percent": 0.0}, "gap_between_the_cell's_filled_and_empty_bands_at_the_k_points_run_eV": 2.562, "conduction_band_at_the_level_that_one_electron_for_each_dopant_would_reach": {"slope_over_the_undoped_band's": 0.99, "with_only_the_seven_nearest_put_down_to_the_array": 0.98, "with_the_array's_own_slowing": 0.97, "weight_kept_percent": 97, "on_the_dopant_percent": 0.2, "on_the_replaced_atom_when_undoped_percent": 1.2}, "scattering_potential_for_electrons_eV_ang3": 16.0, "dopant's_own_levels": [{"shell": "d", "lies": "in the conduction band", "mean_eV": 4.82, "range_eV": [4.76, 5.0], "filled_percent": 0, "on_the_dopant_percent": 42}], "energies_looked_at_eV": [-1.1, 6.1]}, "TASK, a meta-GGA made for band gaps": {"k_mesh": "3×3×3, through Γ", "spin": "It was run without spin.", "outcome": "It gives no free carriers.", "undoped_gap_eV": 3.378, "gap_change_eV": 0.111, "conduction_edge": {"shift_eV": 0.105, "weight_kept_percent": 97, "on_the_dopant_percent": 0.2}, "valence_edge": {"shift_eV": -0.006, "weight_kept_percent": 99, "on_the_dopant_percent": 0.0}, "gap_between_the_cell's_filled_and_empty_bands_at_the_k_points_run_eV": 3.49, "conduction_band_at_the_level_that_one_electron_for_each_dopant_would_reach": {"slope_over_the_undoped_band's": 0.98, "with_only_the_seven_nearest_put_down_to_the_array": 0.98, "with_the_array's_own_slowing": 0.97, "weight_kept_percent": 97, "on_the_dopant_percent": 0.2, "on_the_replaced_atom_when_undoped_percent": 1.2}, "scattering_potential_for_electrons_eV_ang3": 16.0, "dopant's_own_levels": [{"shell": "d", "lies": "in the conduction band", "mean_eV": 5.73, "range_eV": [5.65, 5.9], "filled_percent": 0, "on_the_dopant_percent": 38}, {"shell": "d", "lies": "in the conduction band", "mean_eV": 6.34, "range_eV": [6.26, 6.59], "filled_percent": 0, "on_the_dopant_percent": 32}], "energies_looked_at_eV": [-1.1, 7.0]}, "LAK, a meta-GGA made for gaps and bonding": {"k_mesh": "3×3×3, through Γ", "spin": "It was run without spin.", "outcome": "It gives no free carriers.", "undoped_gap_eV": 2.869, "gap_change_eV": 0.109, "conduction_edge": {"shift_eV": 0.104, "weight_kept_percent": 97, "on_the_dopant_percent": 0.3}, "valence_edge": {"shift_eV": -0.006, "weight_kept_percent": 99, "on_the_dopant_percent": 0.0}, "gap_between_the_cell's_filled_and_empty_bands_at_the_k_points_run_eV": 2.979, "conduction_band_at_the_level_that_one_electron_for_each_dopant_would_reach": {"slope_over_the_undoped_band's": 0.99, "with_only_the_seven_nearest_put_down_to_the_array": 0.98, "with_the_array's_own_slowing": 0.97, "weight_kept_percent": 97, "on_the_dopant_percent": 0.2, "on_the_replaced_atom_when_undoped_percent": 1.2}, "scattering_potential_for_electrons_eV_ang3": 17.0, "dopant's_own_levels": [{"shell": "d", "lies": "in the conduction band", "mean_eV": 5.1, "range_eV": [4.99, 5.32], "filled_percent": 0, "on_the_dopant_percent": 52}, {"shell": "d", "lies": "in the conduction band", "mean_eV": 5.89, "range_eV": [5.82, 6.13], "filled_percent": 0, "on_the_dopant_percent": 35}], "energies_looked_at_eV": [-1.1, 6.5]}, "no_result": {"HSE06": "It wasn't run in this cell."}, "agreement": "The methods agree on the number of free carriers. At the undoped lattice the gap widens in r²SCAN, TASK and LAK."}, "run_times": ["PBEsol relaxation of a doped cell in VASP, 6 runs (72 atoms): 406 to 684 s each on 8 vCPUs (AMD EPYC, Intel Xeon).", "r²SCAN relaxation of a doped cell in VASP, 3 runs (72 to 144 atoms): 787 to 3,990 s each on 32 vCPUs (AMD EPYC, Intel Xeon).", "r²SCAN bands of the doped cell in VASP (144 atoms): 2,483 s on 32 vCPUs (Intel Xeon).", "r²SCAN bands of the undoped cell in VASP (144 atoms): 1,900 s on 32 vCPUs (Intel Xeon).", "TASK bands of the doped cell in VASP (144 atoms): 2,237 s on 32 vCPUs (Intel Xeon).", "TASK bands of the undoped cell in VASP (144 atoms): 1,331 s on 32 vCPUs (Intel Xeon).", "LAK bands of the doped cell in VASP (144 atoms): 1,760 s on 32 vCPUs (Intel Xeon).", "LAK bands of the undoped cell in VASP (144 atoms): 2,506 s on 32 vCPUs (AMD EPYC).", "r²SCAN stress of the doped cell in VASP (144 atoms): 3,689 s on 32 vCPUs (AMD EPYC).", "r²SCAN stress of the undoped cell in VASP (144 atoms): 1,690 s on 32 vCPUs (Intel Xeon)."]}